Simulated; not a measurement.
{"material": "Zn(0001) on TiSi₂(111) (C49 structure)", "family": "metal films on silicides and a germanide", "design": {"metal": "Zn(0001)", "substrate": "C49-TiSi2(111)"}, "interface": "Zn(0001) on TiSi₂(111) (C49 structure)", "metal_structure": "hcp", "model": "A clean film on a clean face, at 0 K. It is strained to a common cell with at least six of its atoms to a layer, and never to a smaller one or a multiple of that, even where the two lattices match, so it usually meets the face at many different sites. The work of adhesion is the work to part them, or twice the metal's surface energy if that is less. The contact angle follows from it by the Young–Dupré equation.", "method": "r²SCAN+rVV10 with PAW at 450 eV, in the DFT code. The learned potential PET-MAD searched for the face's reconstruction and the film's placing, and DFT relaxed the lowest that it found, with the ceramic's lower half held and the film's outer layers rigid. There is no dipole correction. Each material's crystal and surface energy, and an insulator's band edges, were calculated once beforehand, and aren't among this design's timed runs.", "check_against_measurements": {"summary": "No measurement of wetting was found for these crystals, so the values are unchecked. On insulating oxides and halides, the same method's changes were 0.73 J/m² off, against 0.84 for predicting none.", "properties": {}}, "work_of_adhesion_J_per_m2": 1.15, "work_to_part_J_per_m2": 1.35, "work_to_part_before_sides_relax_J_per_m2": 1.61, "work_to_part_by_PET_MAD_J_per_m2": 1.2, "given_back_as_sides_relax_J_per_m2": {"film": 0.22, "ceramic": 0.04}, "contact_angle_degrees": 0, "metal_surface_energy_J_per_m2": 0.58, "ceramic_surface_energy_mean_of_both_faces_J_per_m2": 1.95, "first_layer_above_highest_ceramic_atom_angstrom": 2.0, "first_layer_to_nearest_ceramic_atom": {"Zn–Si": {"least_angstrom": 2.48, "mean_angstrom": 2.63, "film_atoms": 6, "film_atoms_near_the_least": 6, "near_means_within_angstrom": 0.35}, "Zn–Ti": {"least_angstrom": 2.87, "mean_angstrom": 3.53, "film_atoms": 6, "film_atoms_near_the_least": 3, "near_means_within_angstrom": 0.35}}, "in_the_top_angstrom_of_a_cell_of_the_bare_face": "3 Si and 1 Ti", "area_angstrom2": 34.3, "film_principal_strains": [0.0073, -0.0432], "angle_as_laid_between_film_shortest_in_plane_bond_and_face_shortest_repeat_degrees": 0.0, "k_mesh": [5, 4, 1], "crystals": ["TiSi₂ is indexed in Cmcm, with a = 3.521 Å, b = 13.469 Å, c = 3.562 Å, as DFT relaxed it. It started from the Materials Project's entry mp-1077503, which PET-MAD relaxed first."], "structure_relaxed_by_PET_MAD": {"cell_angstrom": [[0.891, 4.929, 0.0], [-6.961, 0.0, 0.0], [0.0, 0.0, 29.764]], "elements": ["Si", "Ti", "Ti", "Si", "Si", "Si", "Si", "Ti", "Ti", "Si", "Si", "Si", "Si", "Ti", "Ti", "Si", "Si", "Si", "Si", "Ti", "Ti", "Si", "Si", "Si", "Zn", "Zn", "Zn", "Zn", "Zn", "Zn", "Zn", "Zn", "Zn", "Zn", "Zn", "Zn", "Zn", "Zn", "Zn", "Zn", "Zn", "Zn", "Zn", "Zn", "Zn", "Zn", "Zn", "Zn"], "positions_angstrom": [[-6.299, 2.991, 5.5], [-0.333, 0.614, 5.846], [-3.916, 3.774, 6.572], [-4.792, 1.391, 6.356], [-1.493, 4.621, 7.154], [-1.939, 2.167, 7.19], [-6.308, 0.433, 8.098], [0.478, 2.98, 8.179], [-3.852, 1.244, 8.912], [-3.904, 3.794, 9.05], [-1.472, 2.079, 9.744], [-1.036, 4.545, 9.746], [-5.513, 2.824, 10.529], [-6.507, 0.457, 10.672], [-2.951, 3.609, 11.384], [-4.044, 1.237, 11.512], [-0.601, 4.466, 12.193], [-1.052, 2.006, 12.202], [-5.565, 0.3, 13.251], [-5.627, 2.856, 13.051], [-2.931, 1.065, 13.79], [-3.052, 3.628, 14.072], [-0.514, 1.92, 14.619], [-0.093, 4.375, 14.61], [-1.73, 0.891, 16.699], [-1.175, 3.342, 16.89], [-3.858, 2.482, 16.128], [-6.104, 1.632, 17.03], [-3.279, 4.955, 16.292], [-5.614, 4.108, 17.152], [-0.935, 1.915, 19.18], [-0.503, 4.381, 19.505], [-2.995, 3.59, 18.719], [-5.363, 2.753, 19.501], [-3.348, 1.117, 19.519], [-4.909, 5.219, 19.492], [-1.867, 0.829, 21.894], [-1.421, 3.294, 21.894], [-3.89, 2.472, 21.894], [-6.359, 1.651, 21.894], [-3.445, 4.937, 21.894], [-5.913, 4.115, 21.894], [-0.895, 1.924, 24.264], [-0.45, 4.389, 24.264], [-2.919, 3.568, 24.264], [-5.387, 2.746, 24.264], [-3.364, 1.103, 24.264], [-4.942, 5.211, 24.264]]}, "structure_relaxed_by_DFT": {"cell_angstrom": [[0.891, 4.929, 0.0], [-6.961, 0.0, 0.0], [0.0, 0.0, 29.764]], "elements": ["Si", "Ti", "Ti", "Si", "Si", "Si", "Si", "Ti", "Ti", "Si", "Si", "Si", "Si", "Ti", "Ti", "Si", "Si", "Si", "Si", "Ti", "Ti", "Si", "Si", "Si", "Zn", "Zn", "Zn", "Zn", "Zn", "Zn", "Zn", "Zn", "Zn", "Zn", "Zn", "Zn", "Zn", "Zn", "Zn", "Zn", "Zn", "Zn", "Zn", "Zn", "Zn", "Zn", "Zn", "Zn"], "positions_angstrom": [[-6.299, 2.991, 5.5], [-0.333, 0.614, 5.846], [-3.916, 3.774, 6.572], [-4.792, 1.391, 6.356], [-1.493, 4.621, 7.154], [-1.939, 2.167, 7.19], [-6.308, 0.433, 8.098], [0.478, 2.98, 8.179], [-3.852, 1.244, 8.912], [-3.904, 3.794, 9.05], [-1.472, 2.079, 9.744], [-1.036, 4.545, 9.746], [-5.494, 2.814, 10.546], [-6.498, 0.438, 10.669], [-2.962, 3.606, 11.393], [-4.024, 1.23, 11.518], [-0.588, 4.443, 12.19], [-1.042, 1.985, 12.197], [-5.513, 0.277, 13.232], [-5.613, 2.83, 13.103], [-2.918, 1.032, 13.794], [-3.037, 3.609, 14.07], [-0.537, 1.865, 14.624], [-0.139, 4.333, 14.625], [-1.797, 0.842, 16.781], [-1.223, 3.269, 16.804], [-3.827, 2.446, 16.12], [-6.122, 1.595, 16.867], [-3.288, 4.913, 16.314], [-5.654, 4.078, 16.883], [-0.789, 1.906, 19.173], [-0.335, 4.369, 19.154], [-2.853, 3.544, 18.772], [-5.248, 2.716, 19.17], [-3.252, 1.071, 19.204], [-4.794, 5.185, 19.18], [-1.733, 0.793, 21.501], [-1.288, 3.258, 21.501], [-3.756, 2.436, 21.501], [-6.225, 1.615, 21.501], [-3.311, 4.901, 21.501], [-5.78, 4.08, 21.501], [-0.762, 1.889, 23.871], [-0.316, 4.353, 23.871], [-2.785, 3.532, 23.871], [-5.254, 2.71, 23.871], [-3.23, 1.067, 23.871], [-4.808, 5.175, 23.871]]}, "work_of_adhesion_is_capped": "The calculated work to part is larger than the metal's own work of cohesion, so the work of adhesion is the latter. The work to part is the interface's, and a margin of under about 0.1 J/m² doesn't settle which would break first.", "run_times": ["search of a film's placings with PET-MAD (48 atoms): 50 s on 16 vCPUs (AMD EPYC).", "r²SCAN+rVV10 relaxation of a slab, 5 runs (24 to 48 atoms): 41 to 170 s each on 16 vCPUs (Intel Xeon)."]}